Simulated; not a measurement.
{"formula": "SrCu2F8", "space_group": "I422", "property": "lattice thermal conductivity", "of": {"temperature_K": 300}, "method": {"name": "harmonic phonons by finite displacements in r²SCAN", "program": "Our DFT code for the forces and phonopy 4.13 for the interpolation, with our own scripts for the force constants and sums", "known_error": "In our tests of r²SCAN, 11 of 136 crystals with a measured structure had an imaginary mode, and in 7 crystals whose lowest mode was at 20i to 73i cm⁻¹, VASP's lay within 9 cm⁻¹ of it."}, "notes": ["Wavevectors q are in the reciprocal axes of the conventional cell.", "The remaining notes are on the crystal's structure and ground state.", "In our tests on oxides and fluorides of Cu or Ag that is beyond divalent, the gap in r²SCAN was typically 45 to 65% narrower than HSE06's, which may itself be too wide."], "caution": "The crystal's structure or ground state is in some doubt; see the notes after the results.", "structure": {"cell": {"a": 5.426, "c": 10.891}, "sites": [["Sr", "2a", 0, 0, 0], ["Cu", "4d", 0, 0.5, 0.25], ["F", "16k", 0.1596, 0.3334, 0.8626]], "relaxed_in": "r²SCAN", "starting_structure": "a calculated one, made by putting other elements into a structure from the Materials Project or the Crystallography Open Database and relaxing it with the learned potential PET-OMat"}, "values": {"conductivity_W_per_m_K": null}, "ground_state": {"method": "r²SCAN", "program": "our DFT code", "energy_above_hull_meV_per_atom": 61, "magnetic_order": "none"}, "notes_on_the_results": {"notes": ["No conductivity was calculated, since the Boltzmann equation needs every phonon to be real.", "There are imaginary modes at 4 of the 4 wavevectors that were calculated. The lowest calculated mode is 46i cm⁻¹ at the zone-boundary point q = (0, 0, 1). It has 91% of its kinetic energy on F. F moves furthest. So the crystal would distort at 0 K, unless zero-point motion prevents it. Heat can make such a structure stable, which harmonic phonons can't show.", "The remaining notes are on the crystal's structure and ground state.", "Another structure of this formula, one from Alexandria in space group C2, lies 7 meV per atom below the crystal."]}, "run_times": {"this_property": ["Our DFT code, r²SCAN single point, 11 runs (11 atoms, 128 k-points): 14 to 23 s each on 4 vCPUs (AMD EPYC), summing to 3.8 min.", "Our DFT code, r²SCAN single point, 31 runs (22 atoms, 64 k-points): 8 to 21 s each on 16 vCPUs (AMD EPYC), summing to 7.7 min.", "Our DFT code, r²SCAN DFPT permittivity and Born charges with their ground state (11 atoms, 5×5×5 k-mesh, further k-points of its own for the field's response): 12 s on 16 vCPUs (AMD EPYC).", "phonopy, phonon spectrum and thermal properties from given force constants (11 atoms): 3 s on 4 vCPUs (AMD EPYC).", "phonopy, phonon density of states from given force constants (11 atoms): 2 s on 4 vCPUs (AMD EPYC).", "Together these used 2.4 vCPU-hours."]}}